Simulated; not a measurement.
{"formula": "Ca2MgNpO6", "space_group": "P2_1/c", "property": "refractive index and optical absorption", "method": {"name": "r²SCAN by independent particles, moved to HSE06's gap, without excitons, local fields, phonons or spin–orbit coupling", "program": "dft", "known_error": "We have no test on magnets, and in our tests on 54 other crystals with direct gaps over 1.2 eV, it missed the refractive index measured below the gap by 3% on average."}, "notes": ["In a magnet one shift for all transitions is crude, and those within an ion's own shell, which colour many such crystals, are missing. With Np, spin–orbit coupling could lower the edge by anything from almost nothing to about 1.2 eV, and no value from this spectrum is corrected for that. If p, d or f levels of Np form a band edge, spin–orbit coupling mixes them, which can brighten a weak or forbidden transition, though not one that parity forbids, and can shrink the spread between polarisations. r²SCAN misplaces the f levels of Np, so the transitions from or to them are unreliable.", "Spin–orbit coupling, which is left out, splits a partly filled f shell, and may change the gap and this spectrum markedly.", "The onsets share the error of HSE06's gap. We have no test on such magnets, and in our tests on four magnetic dioxides of actinides HSE06 missed the measured gap by 0.3 eV on average.", "Coordinates of k are in the reciprocal axes of the conventional cell.", "The remaining notes are on the crystal's structure and ground state.", "A partly filled 5f shell has several states in r²SCAN, and a calculation can end in one that is up to 0.1 eV per atom above the lowest, with another gap and another ranking of the magnetic orders.", "The ground state's moments on neptunium are the spins alone, without the orbital moments that spin–orbit coupling brings. The real moments on neptunium, and their order, may be quite different, or they may vanish.", "r²SCAN puts the filled 5f levels of neptunium too high and the empty ones too low, so the real gap may be much wider than r²SCAN's, as it was by 1.5 to 2 eV in our tests of three dioxides.", "With spin–orbit coupling a gap in r²SCAN is usually too narrow, so it needn't be nearer the real one than the gap without.", "r²SCAN can choose the wrong magnetic order, or give one to a crystal that really has none."], "caution": "Some of these results are doubtful; see the notes after them.", "values": {"refractive_index_at_long_wavelengths": 1.98, "electronic_permittivity": 3.91, "refractive_index_at_589_nm": 2.02, "refractive_index_at_589_nm_by_polarisation": {"at 4° from c": 2.01, "along b": 2.02, "nearly perpendicular to the bc plane": 2.03}, "birefringence_at_long_wavelengths": 0.018, "birefringence_at_589_nm": 0.019, "abbe_number": 33, "onset_of_direct_absorption_at_1_per_μm_eV": 4.23, "onset_above_band_gap_eV": 0.17, "onset_of_direct_absorption_at_10_per_μm_eV": 5.07, "direct_absorption_at_589_nm_per_μm": 0, "efficiency_of_an_ideal_solar_cell_0.5_μm_thick_by_direct_absorption_percent": 0.0}, "structure": {"cell": {"a": 5.55, "b": 5.728, "c": 9.648, "beta": 124.47}, "sites": [["Ca", "4e", 0.2313, 0.0543, 0.7471], ["Mg", "2a", 0, 0, 0], ["Np", "2d", 0.5, 0, 0.5], ["O", "4e", 0.1488, 0.1981, 0.4475], ["O", "4e", 0.2437, 0.7056, 0.4406], ["O", "4e", 0.3597, 0.0406, 0.2527]], "relaxed_in": "r²SCAN", "starting_structure": "a calculated one from the Alexandria database"}, "ground_state": {"method": "r²SCAN", "program": "dft", "energy_above_hull_meV_per_atom": 11, "magnetic_order": "ferromagnetic", "kind_of_order_is_decided_in_this_method": false}, "notes_on_the_results": {"notes": ["Every transition is moved up by 1.82 eV, which makes the least direct gap 4.09 eV, as in HSE06. The band gap in HSE06 is 4.07 eV, and without a phonon or the flip of a spin nothing is absorbed between the two.", "The transition across r²SCAN's least direct gap, at the zone-boundary point k = (0.5, 0, 0), is forbidden or nearly so: its Kane energy 2|p|²/m is under 0.01 eV. No transition at that point up to 3.0 eV higher has a mean Kane energy of 1 eV.", "Some polarisation reaches 1 per μm at 4.21 eV, but from 4.28 to 4.90 eV none does, and only at 4.94 eV do they all. The first polarisation lies at 27° from a and the last at 58° from c, 87° apart. In between, the strongest absorption falls back to 0.00 per μm, at 4.50 eV.", "Up to 11 eV, the mean ε₂, smoothed by 0.1 eV, has peaks of 3.6 at 5.8 eV and 4.4 at 7.7 eV.", "A weaker band lies below the main absorption, and the onset at 1 per μm may be either's.", "The remaining notes are on the crystal's structure and ground state.", "The magnetic order is undecided, since the lowest states are too close to rank with confidence."]}, "run_times": {"this_property": ["HSE06 single point with band energies, 2 runs (20 atoms, 36 k-points, bands at 6 k-points, spin-polarised): 4.4 to 7.0 min each on 16 vCPUs (Intel Xeon).", "PBEsol+U single point, 2 runs (20 atoms, 12 k-points, spin-polarised): 15 to 19 s each on 4 vCPUs (Intel Xeon).", "PBEsol+U search for the lowest filling of the orbitals (20 atoms, 12 k-points, spin-polarised, light settings): 2.7 min on 4 vCPUs (Intel Xeon).", "r²SCAN single point with independent-particle optics, 2 runs (20 atoms, 160 k-points, spin-polarised): 35 s (1 k-point for the optics, 72 empty bands) and 17 min (101 empty bands, k·p interpolation between the k-points) on 16 vCPUs.", "Together these used 7.9 vCPU-hours."]}}